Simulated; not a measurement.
{"series": "A free film of monoclinic (P2₁/c) ZrO2 with (100) faces, 6 layers of cations thick, at its crystal's own lattice, with n × (O added as a peroxide) on each face of the cell", "what_changes": "the number n", "about": "These values are gathered from the members' own records, and the series may have further members that aren't given here. A pair of members is compared in the methods that have both. The methods disagree on it if two put it in opposite orders, each by more than any stated margin, and it's otherwise too close to tell if one is within that margin. Signs are counted likewise. A percentage is null where the mean size is within the margin. Agreement between methods doesn't show that they're right.", "quantities": [{"quantity": "the mean surface energy of its two faces, against free O2 at 0 K, in J/m²", "methods_and_checks": ["Single points, in VASP unless another code is named, on r²SCAN+rVV10 structures that the learned potential PET-MAD searched, at 0 K with static nuclei. One-shot HSE06 is HSE06's energy and levels on r²SCAN+rVV10's orbitals, without self-consistency. It hasn't been checked against measurements. A search with twice the effort, from another seed, found a lower form, by over 0.02 J/m², in 3 of 34 films with an ending or moved ions that keep their phase. The largest gain was 0.09 J/m², or 8% of their mean surface energy. The records give the forms so found, but a film with no such start may have missed as much."], "members": [{"member": "n = 1", "r²SCAN+rVV10": 2.146, "r²SCAN": 1.989, "PBEsol": 1.751, "LDA": 1.799, "one-shot HSE06": 1.974, "HSE06": 1.963}, {"member": "n = 2", "r²SCAN+rVV10": 2.204, "r²SCAN": 2.088, "PBEsol": 1.796, "LDA": 1.709, "one-shot HSE06": 2.108, "HSE06": 2.093}], "agreement": {"margin": 0.02, "all methods": {"on_each_member's_sign": {"agree": 2, "disagree": 0}, "on_each_pair's_order": {"agree": 0, "disagree": 1}}, "r²SCAN against r²SCAN+rVV10": {"on_each_member's_sign": {"agree": 2, "disagree": 0}, "on_each_pair's_order": {"agree": 1, "disagree": 0}, "mean_difference": -0.136, "mean_absolute_difference_as_percent_of_the_mean_size": 6.3, "mean_absolute_difference_in_changes_between_members_as_percent_of_their_mean_size": 70.7}, "PBEsol against r²SCAN+rVV10": {"on_each_member's_sign": {"agree": 2, "disagree": 0}, "on_each_pair's_order": {"agree": 1, "disagree": 0}, "mean_difference": -0.402, "mean_absolute_difference_as_percent_of_the_mean_size": 18.5, "mean_absolute_difference_in_changes_between_members_as_percent_of_their_mean_size": 22.4}, "LDA against r²SCAN+rVV10": {"on_each_member's_sign": {"agree": 2, "disagree": 0}, "on_each_pair's_order": {"agree": 0, "disagree": 1}, "mean_difference": -0.421, "mean_absolute_difference_as_percent_of_the_mean_size": 19.4, "mean_absolute_difference_in_changes_between_members_as_percent_of_their_mean_size": 255.2}, "one-shot HSE06 against r²SCAN+rVV10": {"on_each_member's_sign": {"agree": 2, "disagree": 0}, "on_each_pair's_order": {"agree": 1, "disagree": 0}, "mean_difference": -0.134, "mean_absolute_difference_as_percent_of_the_mean_size": 6.2, "mean_absolute_difference_in_changes_between_members_as_percent_of_their_mean_size": 131.0}, "HSE06 against r²SCAN+rVV10": {"on_each_member's_sign": {"agree": 2, "disagree": 0}, "on_each_pair's_order": {"agree": 1, "disagree": 0}, "mean_difference": -0.147, "mean_absolute_difference_as_percent_of_the_mean_size": 6.8, "mean_absolute_difference_in_changes_between_members_as_percent_of_their_mean_size": 124.1}}}, {"quantity": "the film's energy over the compound's usual crystal, against free O2 at 0 K, in meV per cation", "methods_and_checks": ["Single points, in VASP unless another code is named, on r²SCAN+rVV10 structures that the learned potential PET-MAD searched, at 0 K with static nuclei. One-shot HSE06 is HSE06's energy and levels on r²SCAN+rVV10's orbitals, without self-consistency. It hasn't been checked against measurements. A search with twice the effort, from another seed, found a lower form, by over 0.02 J/m², in 3 of 34 films with an ending or moved ions that keep their phase. The largest gain was 0.09 J/m², or 8% of their mean surface energy. The records give the forms so found, but a film with no such start may have missed as much."], "members": [{"member": "n = 1", "r²SCAN+rVV10": 618.3, "r²SCAN": 573.1, "PBEsol": 504.3, "LDA": 518.4, "one-shot HSE06": 568.7, "HSE06": 565.5}, {"member": "n = 2", "r²SCAN+rVV10": 634.8, "r²SCAN": 601.5, "PBEsol": 517.4, "LDA": 492.2, "one-shot HSE06": 607.3, "HSE06": 602.9}], "agreement": {"margin": 3.0, "all methods": {"on_each_member's_sign": {"agree": 2, "disagree": 0}, "on_each_pair's_order": {"agree": 0, "disagree": 1}}, "r²SCAN against r²SCAN+rVV10": {"on_each_member's_sign": {"agree": 2, "disagree": 0}, "on_each_pair's_order": {"agree": 1, "disagree": 0}, "mean_difference": -39.2, "mean_absolute_difference_as_percent_of_the_mean_size": 6.3, "mean_absolute_difference_in_changes_between_members_as_percent_of_their_mean_size": 72.1}, "PBEsol against r²SCAN+rVV10": {"on_each_member's_sign": {"agree": 2, "disagree": 0}, "on_each_pair's_order": {"agree": 1, "disagree": 0}, "mean_difference": -116.0, "mean_absolute_difference_as_percent_of_the_mean_size": 18.5, "mean_absolute_difference_in_changes_between_members_as_percent_of_their_mean_size": 20.6}, "LDA against r²SCAN+rVV10": {"on_each_member's_sign": {"agree": 2, "disagree": 0}, "on_each_pair's_order": {"agree": 0, "disagree": 1}, "mean_difference": -121.0, "mean_absolute_difference_as_percent_of_the_mean_size": 19.4, "mean_absolute_difference_in_changes_between_members_as_percent_of_their_mean_size": 258.8}, "one-shot HSE06 against r²SCAN+rVV10": {"on_each_member's_sign": {"agree": 2, "disagree": 0}, "on_each_pair's_order": {"agree": 1, "disagree": 0}, "mean_difference": -38.5, "mean_absolute_difference_as_percent_of_the_mean_size": 6.2, "mean_absolute_difference_in_changes_between_members_as_percent_of_their_mean_size": 133.9}, "HSE06 against r²SCAN+rVV10": {"on_each_member's_sign": {"agree": 2, "disagree": 0}, "on_each_pair's_order": {"agree": 1, "disagree": 0}, "mean_difference": -42.3, "mean_absolute_difference_as_percent_of_the_mean_size": 6.8, "mean_absolute_difference_in_changes_between_members_as_percent_of_their_mean_size": 126.7}}}, {"quantity": "the film's gap, in eV", "methods_and_checks": ["Single points, in VASP unless another code is named, on r²SCAN+rVV10 structures that the learned potential PET-MAD searched, at 0 K with static nuclei. One-shot HSE06 is HSE06's energy and levels on r²SCAN+rVV10's orbitals, without self-consistency. The crystals' ionisation energies in HSE06, one-shot or self-consistent, against 9 from photoemission on oxides and GaN: 7% off on average (our mark is 10%), and 3 are too large in size; the changes between them are 71% off (mark 50%), and 24 of 27 go the right way. This missed our marks. A search with twice the effort, from another seed, found a lower form, by over 0.02 J/m², in 3 of 34 films with an ending or moved ions that keep their phase. The largest gain was 0.09 J/m², or 8% of their mean surface energy. The records give the forms so found, but a film with no such start may have missed as much. One-shot gaps are wider than self-consistent ones by 10% in TiO2, 32% in CeO2, and within 5% of them in our other compounds that had both."], "members": [{"member": "n = 1", "r²SCAN+rVV10": 3.63, "one-shot HSE06": 4.87, "HSE06": 4.76}, {"member": "n = 2", "r²SCAN+rVV10": 3.07, "one-shot HSE06": 4.32, "HSE06": 4.12}], "agreement": {"margin": 0.05, "all methods": {"on_each_member's_sign": {"agree": 2, "disagree": 0}, "on_each_pair's_order": {"agree": 1, "disagree": 0}}, "one-shot HSE06 against r²SCAN+rVV10": {"on_each_member's_sign": {"agree": 2, "disagree": 0}, "on_each_pair's_order": {"agree": 1, "disagree": 0}, "mean_difference": 1.25, "mean_absolute_difference_as_percent_of_the_mean_size": 37.2, "mean_absolute_difference_in_changes_between_members_as_percent_of_their_mean_size": 1.8}, "HSE06 against r²SCAN+rVV10": {"on_each_member's_sign": {"agree": 2, "disagree": 0}, "on_each_pair's_order": {"agree": 1, "disagree": 0}, "mean_difference": 1.09, "mean_absolute_difference_as_percent_of_the_mean_size": 32.5, "mean_absolute_difference_in_changes_between_members_as_percent_of_their_mean_size": 14.3}}}, {"quantity": "the crystal's ionisation energy through the film's faces, as their mean, in eV", "methods_and_checks": ["Single points, in VASP unless another code is named, on r²SCAN+rVV10 structures that the learned potential PET-MAD searched, at 0 K with static nuclei. One-shot HSE06 is HSE06's energy and levels on r²SCAN+rVV10's orbitals, without self-consistency. The crystals' ionisation energies in HSE06, one-shot or self-consistent, against 9 from photoemission on oxides and GaN: 7% off on average (our mark is 10%), and 3 are too large in size; the changes between them are 71% off (mark 50%), and 24 of 27 go the right way. This missed our marks. A search with twice the effort, from another seed, found a lower form, by over 0.02 J/m², in 3 of 34 films with an ending or moved ions that keep their phase. The largest gain was 0.09 J/m², or 8% of their mean surface energy. The records give the forms so found, but a film with no such start may have missed as much. One-shot gaps are wider than self-consistent ones by 10% in TiO2, 32% in CeO2, and within 5% of them in our other compounds that had both."], "members": [{"member": "n = 1", "r²SCAN+rVV10": 7.88, "one-shot HSE06": 8.62, "HSE06": 8.64}, {"member": "n = 2", "r²SCAN+rVV10": 9.12, "one-shot HSE06": 9.86, "HSE06": 10.01}], "agreement": {"margin": 0.05, "all methods": {"on_each_member's_sign": {"agree": 2, "disagree": 0}, "on_each_pair's_order": {"agree": 1, "disagree": 0}}, "one-shot HSE06 against r²SCAN+rVV10": {"on_each_member's_sign": {"agree": 2, "disagree": 0}, "on_each_pair's_order": {"agree": 1, "disagree": 0}, "mean_difference": 0.74, "mean_absolute_difference_as_percent_of_the_mean_size": 8.7, "mean_absolute_difference_in_changes_between_members_as_percent_of_their_mean_size": 0.0}, "HSE06 against r²SCAN+rVV10": {"on_each_member's_sign": {"agree": 2, "disagree": 0}, "on_each_pair's_order": {"agree": 1, "disagree": 0}, "mean_difference": 0.825, "mean_absolute_difference_as_percent_of_the_mean_size": 9.7, "mean_absolute_difference_in_changes_between_members_as_percent_of_their_mean_size": 10.5}}}, {"quantity": "the energy of the change from the bare film, against free O2 at 0 K, in eV for each (O added as a peroxide)", "methods_and_checks": ["Single points, in VASP unless another code is named, on r²SCAN+rVV10 structures that the learned potential PET-MAD searched, at 0 K with static nuclei. One-shot HSE06 is HSE06's energy and levels on r²SCAN+rVV10's orbitals, without self-consistency. It hasn't been checked against measurements. A search with twice the effort, from another seed, found a lower form, by over 0.02 J/m², in 3 of 34 films with an ending or moved ions that keep their phase. The largest gain was 0.09 J/m², or 8% of their mean surface energy. The records give the forms so found, but a film with no such start may have missed as much."], "members": [{"member": "n = 1", "r²SCAN+rVV10": 0.337, "r²SCAN": 0.446, "PBEsol": 0.265, "LDA": -0.032, "one-shot HSE06": 0.601, "HSE06": 0.585}, {"member": "n = 2", "r²SCAN+rVV10": 0.218, "r²SCAN": 0.309, "PBEsol": 0.172, "LDA": -0.094, "one-shot HSE06": 0.416, "HSE06": 0.405}], "agreement": {"margin": 0.03, "all methods": {"on_each_member's_sign": {"agree": 0, "disagree": 2}, "on_each_pair's_order": {"agree": 1, "disagree": 0}}, "r²SCAN against r²SCAN+rVV10": {"on_each_member's_sign": {"agree": 2, "disagree": 0}, "on_each_pair's_order": {"agree": 1, "disagree": 0}, "mean_difference": 0.1, "mean_absolute_difference_as_percent_of_the_mean_size": 36.0, "mean_absolute_difference_in_changes_between_members_as_percent_of_their_mean_size": 15.1}, "PBEsol against r²SCAN+rVV10": {"on_each_member's_sign": {"agree": 2, "disagree": 0}, "on_each_pair's_order": {"agree": 1, "disagree": 0}, "mean_difference": -0.059, "mean_absolute_difference_as_percent_of_the_mean_size": 21.3, "mean_absolute_difference_in_changes_between_members_as_percent_of_their_mean_size": 21.8}, "LDA against r²SCAN+rVV10": {"on_each_member's_sign": {"agree": 0, "disagree": 2}, "on_each_pair's_order": {"agree": 1, "disagree": 0}, "mean_difference": -0.341, "mean_absolute_difference_as_percent_of_the_mean_size": 122.7, "mean_absolute_difference_in_changes_between_members_as_percent_of_their_mean_size": 47.9}, "one-shot HSE06 against r²SCAN+rVV10": {"on_each_member's_sign": {"agree": 2, "disagree": 0}, "on_each_pair's_order": {"agree": 1, "disagree": 0}, "mean_difference": 0.231, "mean_absolute_difference_as_percent_of_the_mean_size": 83.2, "mean_absolute_difference_in_changes_between_members_as_percent_of_their_mean_size": 55.5}, "HSE06 against r²SCAN+rVV10": {"on_each_member's_sign": {"agree": 2, "disagree": 0}, "on_each_pair's_order": {"agree": 1, "disagree": 0}, "mean_difference": 0.217, "mean_absolute_difference_as_percent_of_the_mean_size": 78.4, "mean_absolute_difference_in_changes_between_members_as_percent_of_their_mean_size": 51.3}}}, {"quantity": "the mean surface stress, in N/m", "methods_and_checks": ["Single points, in VASP unless another code is named, on r²SCAN+rVV10 structures that the learned potential PET-MAD searched, at 0 K with static nuclei. One-shot HSE06 is HSE06's energy and levels on r²SCAN+rVV10's orbitals, without self-consistency. It hasn't been checked against measurements. A search with twice the effort, from another seed, found a lower form, by over 0.02 J/m², in 3 of 34 films with an ending or moved ions that keep their phase. The largest gain was 0.09 J/m², or 8% of their mean surface energy. The records give the forms so found, but a film with no such start may have missed as much."], "members": [{"member": "n = 1", "r²SCAN+rVV10": -0.27}, {"member": "n = 2", "r²SCAN+rVV10": 0.9}]}]}